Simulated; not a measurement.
{"formula": "ScMnSn", "space_group": "P-62m", "property": "relaxed structure and formation energy", "method": {"name": "r²SCAN", "program": "dft", "known_error": "On magnetic metals in our tests, it missed measured formation enthalpies by 0.08 eV per atom and volumes by 2% on average. Its competing phases and elements may have used any of our builds. Put on one zero, their energies agreed within 0.13 meV per atom in nine of ten, but about one magnetic run in fifty ended in another state."}, "notes": ["A learned potential took the relaxation's first steps, and DFT finished it. No distortion of lower symmetry was looked for, except any that an order of spins or orbitals brings, so the crystal may be unstable against one.", "The values with spin–orbit coupling rest on a further run, with no atom moved and the spins started along c. All the others leave it out.", "The hull is built from a list of measured and predicted phases of these elements, in the same method. Most of those were relaxed by a learned potential and then loosely by DFT, which in a few left the potential's cell as it was.", "In our tests the cohesive energies of 22 transition metals missed by 0.4 eV per atom on average, and a compound carries its elements' errors in proportion.", "The states at the Fermi level are averaged over about 0.1 eV.", "A label such as Sn1 counts that element's sites, in the structure's order.", "r²SCAN puts grey tin, the reference for Sn, about 0.1 eV per atom too far below white tin, the metal (against the real difference in Mehl et al., arXiv:2010.07168). So a metal's formation energy can be about 0.1 eV too high for each Sn atom, as our fit to measured intermetallics also finds, with a wide scatter. That changes its energy above the hull only where elemental Sn is a competing phase.", "r²SCAN can give a metal moments that are too large, or that the real one lacks, and can choose the wrong order.", "r²SCAN's large moments on Mn made several metals' volumes over 5% too large in our tests."], "caution": "Some of these results are doubtful; see the notes after them.", "structure": {"cell": {"a": 7.042, "c": 4.302}, "sites": [["Sc", "3f", 0.429, 0, 0], ["Mn", "3g", 0.763, 0, 0.5], ["Sn", "1a", 0, 0, 0], ["Sn", "2d", "1/3", "2/3", 0.5]], "relaxed_in": "r²SCAN", "before_relaxation": {"source": "a calculated one from the Open Quantum Materials Database", "space_group": "P-62m", "cell": {"a": 6.877, "c": 4.285}, "sites": [["Sc", "3f", 0.4288, 0, 0], ["Mn", "3g", 0.7738, 0, 0.5], ["Sn", "1a", 0, 0, 0], ["Sn", "2d", "1/3", "2/3", 0.5]]}}, "values": {"formation_energy_eV_per_atom": -0.466, "energy_above_hull_meV_per_atom": 8, "cohesive_energy_eV_per_atom": 3.97, "band_gap_eV": 0.0, "states_at_fermi_level_per_eV_per_atom": 0.66, "unenhanced_sommerfeld_coefficient_mJ_per_K2_per_mol_of_atoms": 1.54, "density_g_per_cm3": 5.89, "volume_Å3_per_atom": 20.53, "magnetic_order": "antiferromagnetic", "kind_of_order_is_decided_in_this_method": true, "net_moment_μB_per_formula_unit": 0.0, "formation_energy_with_spin_orbit_eV_per_atom": -0.467, "band_gap_with_spin_orbit_eV": 0.0, "states_at_fermi_level_with_spin_orbit_per_eV_per_atom": 0.65, "dimensions_of_bonding": 3, "is_polar": false, "nearest_neighbours_Å": {"Mn–Sn": 2.72, "Sc–Sn": 3.0}, "neighbours": {"Sc": "5 Sn (4 at 3.00 and 1 at 3.02 Å), 6 Mn (2 at 3.19 and 4 at 3.39 Å) and 4 Sc at 3.63 Å", "Mn": "4 Sn (2 at 2.72 and 2 at 2.75 Å), 2 Mn at 2.89 Å and 6 Sc (2 at 3.19 and 4 at 3.39 Å)", "Sn1": "6 Mn at 2.72 Å and 3 Sc at 3.02 Å", "Sn2": "3 Mn at 2.75 Å and 6 Sc at 3.00 Å"}, "lowest_mixture_of_other_formulas": [{"formula": "ScSn", "space_group": "I4_1/amd", "share_of_atoms": 0.667, "formation_energy_eV_per_atom": -0.695, "structure_is_by_analogy": true}, {"formula": "Mn", "share_of_atoms": 0.333}], "energy_above_that_mixture_meV_per_atom": -3}, "notes_on_the_results": {"notes": ["The formation energy is relative to hcp Sc (ferromagnetic in r²SCAN, unlike the real metal; the moments lower that metal by about 40 meV per Sc atom), antiferromagnetic δ-Mn (lower in r²SCAN than its usual form) and grey Sn.", "The crystal lies 8 meV per atom above another structure of this formula, one built by analogy with a form of ScNiSn, in space group Pnma. That structure has a formation energy of −0.474 eV per atom and 20.9 Å³ per atom, and is listed with 12 atoms in its primitive cell. On its own mesh of k-points, that structure's gap is zero in r²SCAN.", "A non-collinear magnetic order, of which none was calculated, is likely to be lower.", "In its magnetic order, a distortion strains the crystal by up to 0.4% and shifts atoms by up to 0.05 Å, which is averaged out in the structure that is given."]}, "run_times": {"relaxation_and_ground_state": ["The learned potential PET-OMat, first guess at the structure, which DFT may not use (9 atoms): 8 s on 4 vCPUs (AMD EPYC).", "r²SCAN single point, 7 runs (9 atoms, spin-polarised): from 23 s (96 k-points) to 97 s (576 k-points) on 4 vCPUs (Intel Xeon), summing to 4.8 min.", "r²SCAN single point, 17 runs (spin-polarised): from 6 s (9 atoms, 324 k-points, light settings) to 67 s (18 atoms, 180 k-points, light settings) on 16 vCPUs, summing to 9.4 min.", "r²SCAN relaxation, 4 runs (spin-polarised): from 17 s (9 atoms, 225 k-points, 6 steps) to 3.4 min (18 atoms, 5×5×5 k-mesh, 7 steps) on 16 vCPUs, summing to 4.9 min.", "r²SCAN single point with band energies (18 atoms, 288 k-points, bands at 182 k-points, spin-polarised): 4.0 min on 16 vCPUs (Intel Xeon).", "r²SCAN single point with density of states (18 atoms, 48 k-points, 384-point k-mesh for the density of states, spin-polarised): 29 s on 16 vCPUs (AMD EPYC).", "r²SCAN+SOC single point with density of states (18 atoms, 48 k-points, 384-point k-mesh for the density of states): 3.9 min on 16 vCPUs (Intel Xeon).", "Together these used 6.4 vCPU-hours."]}}